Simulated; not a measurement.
{"formula": "Pd6GaBi", "space_group": "P4/mmm", "property": "relaxed structure and formation energy", "method": {"name": "r²SCAN", "program": "dft", "known_error": "On alloys and other crystals with few anions or none in our tests, it missed measured formation enthalpies by 0.05 eV per atom and volumes by 1.5% on average. Its competing phases and elements may have used any of our builds. Put on one zero, their energies agreed within 0.13 meV per atom in nine of ten, but about one magnetic run in fifty ended in another state."}, "notes": ["A learned potential took the relaxation's first steps, and DFT finished it. No distortion of lower symmetry was looked for, except any that an order of spins or orbitals brings, so the crystal may be unstable against one.", "The values with spin–orbit coupling rest on a further run, with no atom moved. All the others leave it out. In our tests on four compounds of Pb, formation energies lay 0.12 eV per atom below measured enthalpies on average without the coupling, and 0.03 below with it.", "The hull is built from a list of measured and predicted phases of these elements, in the same method. Most of those were relaxed by a learned potential and then loosely by DFT, which in a few left the potential's cell as it was.", "In our tests the cohesive energies of 22 transition metals missed by 0.4 eV per atom on average, and a compound carries its elements' errors in proportion.", "Without spin–orbit coupling, which lowers free atoms of Tl, Pb, Bi and Po, the cohesive energy is too high.", "The states at the Fermi level are averaged over about 0.1 eV.", "A label such as Pd1 counts that element's sites, in the structure's order.", "The formation energy is relative to fcc Pd (ferromagnetic in r²SCAN, unlike the real metal; the moments lower that metal by about 10 meV per Pd atom), α-Ga and rhombohedral Bi.", "Our list of phases has no other structure of this formula, so none was compared."], "values": {"formation_energy_eV_per_atom": -0.368, "energy_above_hull_meV_per_atom": 7, "cohesive_energy_eV_per_atom": 4.08, "band_gap_eV": 0.0, "states_at_fermi_level_per_eV_per_atom": 0.27, "unenhanced_sommerfeld_coefficient_mJ_per_K2_per_mol_of_atoms": 0.63, "density_g_per_cm3": 11.97, "volume_Å3_per_atom": 15.9, "magnetic_order": "none", "formation_energy_with_spin_orbit_eV_per_atom": -0.338, "band_gap_with_spin_orbit_eV": 0.0, "states_at_fermi_level_with_spin_orbit_per_eV_per_atom": 0.26, "dimensions_of_bonding": 3, "is_polar": false, "nearest_neighbours_Å": {"Pd–Ga": 2.73, "Pd–Pd": 2.73, "Pd–Bi": 2.84}, "neighbours": {"Pd1": "8 Pd at 2.73 Å and 4 Ga at 2.84 Å [cuboctahedron]", "Pd2": "4 Bi at 2.84 Å and 8 Pd at 2.90 Å [cuboctahedron]", "Pd3": "8 Pd (2 at 2.73, 4 at 2.84 and 2 at 2.90 Å), 2 Ga at 2.73 Å and 2 Bi at 2.90 Å [cuboctahedron]", "Ga": "12 Pd (8 at 2.73 and 4 at 2.84 Å) [cuboctahedron]", "Bi": "12 Pd (4 at 2.84 and 8 at 2.90 Å) [cuboctahedron]"}, "shortest_distances_of_other_pairs_Å": {"Ga–Bi": 3.96}, "lowest_mixture_of_other_formulas": [{"formula": "Pd13Ga5", "space_group": "C2/m", "share_of_atoms": 0.45, "formation_energy_eV_per_atom": -0.558, "structure_is_from": "the Materials Project"}, {"formula": "Pd3Bi", "space_group": "Pmma", "share_of_atoms": 0.4, "formation_energy_eV_per_atom": -0.239, "structure_is_from": "the Materials Project"}, {"formula": "Pd5Bi", "space_group": "C2/m", "share_of_atoms": 0.15, "formation_energy_eV_per_atom": -0.195, "structure_is_from": "Alexandria"}], "energy_above_that_mixture_meV_per_atom": 7}, "structure": {"cell": {"a": 4.01, "c": 7.911}, "sites": [["Pd", "1a", 0, 0, 0], ["Pd", "1b", 0, 0, 0.5], ["Pd", "4i", 0, 0.5, 0.2343], ["Ga", "1c", 0.5, 0.5, 0], ["Bi", "1d", 0.5, 0.5, 0.5]], "relaxed_in": "r²SCAN", "before_relaxation": {"source": "a calculated one from the Alexandria database", "space_group": "P4/mmm", "cell": {"a": 4.053, "c": 7.97}, "sites": [["Pd", "1a", 0, 0, 0], ["Pd", "1b", 0, 0, 0.5], ["Pd", "4i", 0, 0.5, 0.2348], ["Ga", "1c", 0.5, 0.5, 0], ["Bi", "1d", 0.5, 0.5, 0.5]]}}, "notes_on_the_results": {"notes": ["The relaxed crystal is itself among the listed phases, one from Alexandria.", "No lower state came from starting with parallel spins.", "It has no gap, as the valence and conduction bands overlap, by at least 0.65 eV.", "With spin–orbit coupling it has no gap, as the valence and conduction bands overlap by at least 0.57 eV. Without it there is none, as they overlap by at least 0.65 eV. The two overlaps come from different k-points, so a change in them needn't all be the coupling's."]}, "run_times": {"relaxation_and_ground_state": ["The learned potential PET-MAD, first guess at the structure, which DFT may not use (8 atoms): 16 s on 4 vCPUs (AMD EPYC).", "r²SCAN single point, 5 runs (8 atoms): from 9 s (294 k-points, spin-polarised, light settings) to 21 s (720 k-points) on 4 vCPUs, summing to 66 s.", "r²SCAN relaxation (8 atoms, 294 k-points, 6 steps): 21 s on 4 vCPUs (Intel Xeon).", "r²SCAN single point with band energies, 3 runs (8 atoms, 384 k-points): from 10 s (bands at 7 k-points) to 19 s (bands at 160 k-points) on 4 vCPUs (AMD EPYC), summing to 43 s.", "r²SCAN single point with band energies (8 atoms, 384 k-points, bands at 514 k-points): 11 s on 16 vCPUs (AMD EPYC).", "r²SCAN single point with density of states (8 atoms, 144 k-points, 1,152-point k-mesh for the density of states): 19 s on 4 vCPUs (AMD EPYC).", "r²SCAN+SOC single point with density of states (8 atoms, 144 k-points, 1,152-point k-mesh for the density of states): 19 s on 16 vCPUs (AMD EPYC).", "r²SCAN+SOC single point with band energies (8 atoms, 144 k-points, bands at 13 k-points): 21 s on 4 vCPUs (AMD EPYC).", "Together these used 20 vCPU-minutes."]}}